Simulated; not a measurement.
{"title": "A matched pair for the selective deposition of Ru: Ru(EtCp)₂, with IMe as the inhibitor, on Ru(0001) and on SiO₂", "precursor": "Ru(EtCp)₂ [bis(ethylcyclopentadienyl)ruthenium]", "inhibitor": "IMe [1,3-dimethylimidazol-2-ylidene]", "co-reactant": "H₂ [hydrogen]", "series": ["Selective deposition: Ru(EtCp)₂ [bis(ethylcyclopentadienyl)ruthenium], after each inhibitor, on two surfaces. The first is bare Ru(0001), and the second is amorphous SiO₂ with 4.1 OH per nm²"], "method": "Plane-wave PAW DFT, on periodic slabs. Learned potentials quenched any glass and proposed the poses and paths, and r²SCAN+rVV10 refined the lowest, so it gives the structures, bond lengths and charges. The other functionals' energies are single points on those structures, with hybrids only where the slab has a gap. A lower pose or path may exist, and only a few sorts of first reaction were searched. On a layer those were up to three sorts at what is left of the surface, and one attack on the inhibitor.", "known_errors": "Such calculations failed our test of whether they predict a measured selectivity. A kinetic rule, which we fixed beforehand, turned their energies into a call of growth on one surface, on the other, or with no selectivity. It was right for 22 of 50 published cases (44%), where always saying “no selectivity” is right for 25. Of the 25 selective cases it got 6 and had 3 backwards, and it called 9 of the other 25 selective. Where all the functionals agreed it was right for 19 of 38. On 24 further cases it got 11, as does that same guess. This tests the slabs, the energies and that rule together, and says nothing of any one energy's accuracy. The simpler comparisons of rates that are given here weren't tested themselves, and neither they nor the methods' agreement should be read as a forecast of whether or where a film grows. Each surface is one small, ideal patch, which is taken to stay as it is. A rate is that of the most reactive site that was found, however scarce, so a face with few such sites can seem as reactive as one with many. Steps, grain boundaries, dirt, later reactions, the precursor's decomposition in the gas and the growth of nuclei are left out, so a ratio of first steps' rates isn't a film's selectivity. This method's transition states missed our check against measurements: r²SCAN+rVV10 put 18 of 19, mostly of small molecules on silicon and metals, lower against the gas than experiments do, and was off by 0.38 eV on average (76% of their mean size, or 3.7 decades in a rate at 250 °C), and rev-vdW-DF2 by 0.30 eV (59%). A second check judged r²SCAN+rVV10's mean errors by pass marks that we fixed beforehand. Its measurements are mostly of small molecules, and its desorptions mostly of weakly bound ones, near 200 K. The 55 free-energy barriers to desorption from metals were 22% off, mostly too high, which passes, but is no better than guessing one value for all (rev-vdW-DF2 was 30% off, mostly too low, and misses). Without Au and Ag r²SCAN+rVV10's error is 32%, which would miss. The 31 on bare oxides and graphite were 18% off, which passes (rev-vdW-DF2 was 29% off, and misses). The 20 prefactors of desorption were 1.5 decades off, mostly too high, which only just passes, but is no better than guessing one value for all. The 16 free-energy barriers to a first reaction on metals were 26% off, mostly too low, which misses (rev-vdW-DF2 was 26% off, mostly too low, and misses). The 14 free-energy barriers to a layer's decomposition on metals were 51% off, mostly too high, which misses, and is no better than guessing one value for all (rev-vdW-DF2 was 50% off, and misses). The worst was four times too high, in a perfect layer that left its fragments no free site, and 3 more layers gave no value. The 10 chances that a precursor reacts at a collision were 4.2 decades off, too high in 8, which misses, and is no better than guessing one value for all (rev-vdW-DF2 was 4.0 decades off, too high in 8, and misses). About half of those references are our estimates from the dose that saturates a face, whereas the calculation is for its best site. The 12 chances that H₂ or CH₄ reacts at a collision with a metal were 1.6 decades off, too high in 12, which passes (rev-vdW-DF2 was 1.0 decades off, too high in 10, and passes). The 43 full layers' densities were 27% off, which misses. On metals the outcome was right for 42 of 43 molecules that react on heating, and 18 of 27 that leave whole, which misses. Another 5 of its slowest cases hadn't ended. No rate was checked for a precursor of Mo, Ru or Hf, on a native oxide, or for any precursor on a layer. The SiO₂ slab isn't in its lowest form. The values here count from the slab as it was prepared, unless they say otherwise.", "definitions": "Energies are electronic ones, in eV, with no zero-point term. A binding energy, a top and a reaction energy count from the surface and the molecule apart, and are negative where they lie lower. A reaction's top is its highest saddle, or what stands in for one, and its products may lie higher still. Its barrier is that top above the whole molecule's bound state, as it's given. No barrier was searched between that state and the gas or a path's start, so the desorption barrier is taken as the binding's size. A reaction's values are those of the site where its path was followed, and its product may lie lower at another. A table of the fastest reaction's rates takes each method's own fastest at each temperature. But on a layer each reaction's way in from the gas was followed too, and gives the top where it's the harder step. A layer's loss counts from the intact layer, with any co-reactant apart. It's that of one of the better-held molecules, so a weaker one may go sooner, and the last ones later. A method that has no value for it is given r²SCAN+rVV10's in the fates. Those and the uptakes are a freshly dosed layer's, before any co-reactant. A star marks what is bound to the surface, and ·H a molecule or ligand that has taken up a hydrogen.", "rates": {"about": "Rates are by transition-state theory, from each named method's energies on r²SCAN+rVV10's structures, with a value for each temperature. The spread is the range of the methods' logarithms. rev-vdW-DF2 and optB88-vdW are close kin, so their agreement shows little. Gases are ideal, with their translation, rigid rotation, symmetry number and spin. Calculated vibrations are r²SCAN+rVV10's harmonic ones, of the whole molecule and of the surface's light atoms that it engages. A small imaginary one counts as real, and any under 50 cm⁻¹ is raised to that. Estimated vibrations come from a rule of ours, which turns a gas's rigid motions into soft vibrations and is fitted to calculated ones, so their prefactors are only typical ones. On 919 calculated states, most of them outside that fit, it misses the free energy's thermal part by 12% on average (about 13-fold in a rate at 280 °C), and by far more with bulky ligands, so it's shifted to match a like calculated state where there is one. For a bulky precursor that is bonded or reacting on an insulator's layer, that shift instead comes from fits of ours to how tightly its structure is held, made on about 4,000 calculated states. With each face left out in turn, they miss those states' thermal part by 5% on average (about threefold in a rate at 250 °C). They're less sure in the most crowded states, and at a top that is no saddle. On a conductor's layer the same fits are used, and are less sure, since they were made on insulators. They're corrected there by half of their mean miss on the clean face, for that precursor or else for others. Every site is taken to cover 0.2 nm², to match the calculated one, to ignore its neighbours and to trap each molecule that strikes it while it's empty. Desorption follows from that by detailed balance. “At once” marks a constant over kT/h, about 10¹³ s⁻¹, where this theory fails and no spread is given. A reaction's rate is how fast an unreacted site is converted for good, if that were its only reaction. A product can fall back until its by-product leaves, or until a further step uses it up, which is assumed to take a second. Only the time that a site spends unreacted is counted, so a rate can exceed that step's. A layer's group that leaves as a molecule counts as lost only once it's in the gas. An H atom that splits off an arriving molecule on a metal is assumed not to return. The rate includes the wait for a molecule, so it can't exceed the collisions, and methods that all reach that limit may still differ on the barrier. Tunnelling, other conformers and a weakly bound molecule's free gliding are left out, so the spread isn't the whole error. These are single steps on an ideal face, and not rates of growth.", "celsius": [150, 250, 350], "pressures_Pa": {"precursor": 10, "inhibitor": 100, "co-reactant": 100}}, "surfaces": {"Ru(0001)": {"is": "bare Ru(0001)", "work_function_eV": {"r²SCAN+rVV10": 5.15}}, "SiO₂": {"is": "amorphous SiO₂ with 4.1 OH per nm²", "note": "This is one patch of 1.5 nm² of one glass, whose sites differ from each other and from other patches'. It has strained small rings, and hollows about 5 Å deep.", "slab's_band_edges_from_the_vacuum_eV": {"r²SCAN+rVV10": {"highest_filled": -8.15, "lowest_empty": -1.93}}}}, "precursor_on_the_clean_surfaces": {"Ru(0001)": {"doubts": ["Some of these results are doubtful; see the notes after them."], "whole_molecule": {"shortest_distances_Å": {"its Ru to the face's Ru": 2.56, "its C to the face's Ru": 2.14}, "its_most_stretched_bond": "Ru–C, by 114%", "bader_charge_of_the_bound_molecule_e": -0.38, "binding_energy_eV": {"r²SCAN+rVV10": -3.15, "rev-vdW-DF2": -2.7, "optB88-vdW": -2.62, "spread": "0.53 eV (17%)"}, "vibrations": "calculated", "desorption": {"log10_prefactor_per_second_at_250_C": 18.1, "log10_rate_constant_per_second": {"r²SCAN+rVV10": [-20.3, -13.0, -8.0], "rev-vdW-DF2": [-15.0, -8.6, -4.3], "optB88-vdW": [-14.0, -7.9, -3.7], "spread": [6.3, 5.1, 4.3]}}}, "fastest_reaction_by_r²SCAN+rVV10_at_250_C": {"equation": "Ru(EtCp)₂ → C₁₄H₁₇Ru* + H*, by C–H scission", "doubts": ["Its top is the highest structure on the lowest way through all that DFT's search calculated, and may be no true saddle.", "Some of these results are doubtful; see the notes after them."], "sort": "scission of one of its C–H bonds", "lengths_at_its_top_Å": {"C–H, parting": 1.44}, "bader_charge_of_the_gas's_atoms_at_its_end_e": -0.59, "barrier_eV": {"r²SCAN+rVV10": 0.21, "rev-vdW-DF2": 0.18, "optB88-vdW": 0.22, "spread": "0.04 eV (19%)"}, "reaction_energy_eV": {"r²SCAN+rVV10": -3.94, "rev-vdW-DF2": -3.44, "optB88-vdW": -3.31, "spread": "0.63 eV (16%)"}, "vibrations": "calculated", "log10_prefactor_per_second_at_250_C": 13.0, "notes_on_the_results": {"doubts": ["An approximate top stands in for its transition state, so its rate is rough.", "On its path the molecule comes near its periodic image, so the values include that contact."]}}, "log10_rate_of_the_fastest_reaction_per_site_per_second": {"r²SCAN+rVV10": [4.2, 4.1, 4.1], "rev-vdW-DF2": [4.2, 4.1, 4.1], "optB88-vdW": [4.2, 4.1, 4.1], "spread": [0.0, 0.0, 0.0]}, "other_reactions": [{"equation": "Ru(EtCp)₂ → Ru(EtCp)* + EtCp*", "no_result": "DFT followed it, but its top, its product or its rate was unsound, so its values are left out. As calculated it wasn't clearly faster than those that are given, though it might be."}], "notes_on_the_results": {"doubts": ["The bound molecule comes within 2.3 Å of its periodic image, so its energy includes that contact.", "The bound molecule has a bond far longer than in the gas (Ru–C, by 114%), so it's only loosely called whole. Its binding, and the barriers that count from it, are those of a molecule that has already opened or partly come apart."]}}, "SiO₂": "It isn't given here."}, "inhibitor_on_the_clean_surfaces": {"Ru(0001)": {"whole_molecule": {"shortest_distances_Å": {"its N to the face's Ru": 2.07, "its C to the face's Ru": 2.12}, "its_most_stretched_bond": "N–C, by 7%", "bader_charge_of_the_bound_molecule_e": -0.5, "binding_energy_eV": {"r²SCAN+rVV10": -3.14, "rev-vdW-DF2": -2.76, "optB88-vdW": -2.58, "spread": "0.56 eV (18%)"}, "vibrations": "calculated", "desorption": {"log10_prefactor_per_second_at_250_C": 19.6, "log10_rate_constant_per_second": {"r²SCAN+rVV10": [-17.5, -10.4, -5.6], "rev-vdW-DF2": [-13.1, -6.8, -2.6], "optB88-vdW": [-11.0, -5.1, -1.1], "spread": [6.5, 5.3, 4.5]}}}, "fastest_reaction_by_r²SCAN+rVV10_at_250_C": {"equation": "IMe → C₅H₇N₂* + H*, by C–H scission", "doubts": ["Some of these results are doubtful; see the notes after them."], "sort": "scission of one of its C–H bonds", "lengths_at_its_top_Å": {"C–H, parting": 1.46}, "bader_charge_of_the_gas's_atoms_at_its_end_e": -0.5, "barrier_eV": {"r²SCAN+rVV10": 0.74, "rev-vdW-DF2": 0.68, "optB88-vdW": 0.62, "spread": "0.12 eV (16%)"}, "top_eV": {"r²SCAN+rVV10": -2.39, "rev-vdW-DF2": -2.08, "optB88-vdW": -1.97, "spread": "0.42 eV (18%)"}, "reaction_energy_eV": {"r²SCAN+rVV10": -3.33, "rev-vdW-DF2": -2.96, "optB88-vdW": -2.88, "spread": "0.45 eV (14%)"}, "vibrations": "calculated", "log10_prefactor_per_second_at_250_C": 14.3, "notes_on_the_results": {"doubts": ["By r²SCAN+rVV10 at 250 °C its H could return within a second, so its rate holds only if that H is carried off.", "Its reaction energy is that of a lower form of the product, to which no way was calculated."]}}, "log10_rate_of_the_fastest_reaction_per_site_per_second": {"r²SCAN+rVV10": [5.4, 5.4, 5.3], "rev-vdW-DF2": [5.4, 5.4, 5.3], "optB88-vdW": [5.4, 5.4, 5.3], "spread": [0.0, 0.0, 0.0]}}, "SiO₂": {"cell": "1.45 nm², 101 atoms before the gas, 1×1 k-points and 540 eV", "whole_molecule": "No adsorbed state in which it stays whole is given.", "fastest_reaction_by_r²SCAN+rVV10_at_250_C": {"equation": "O–H* + IMe → O* and (IMe·H)*", "doubts": ["Some of these results are doubtful; see the notes after them."], "sort": "protonation of its carbene by the face's O–H", "bader_charge_of_the_gas's_atoms_at_its_end_e": 0.66, "reaction_energy_eV": {"r²SCAN+rVV10": -2.14, "rev-vdW-DF2": -2.17, "optB88-vdW": -2.38, "HSE06-D3(BJ)": -2.19, "ωB97M-V": -2.01, "spread": "0.37 eV (17%)"}, "vibrations": "calculated", "notes_on_the_results": {"doubts": ["No barrier was found on the path to its product, so its rate is an upper limit."]}}, "log10_rate_of_the_fastest_reaction_per_site_per_second": {"r²SCAN+rVV10": [5.4, 5.4, 3.9], "rev-vdW-DF2": [5.4, 5.4, 4.2], "optB88-vdW": [5.4, 5.4, 5.2], "HSE06-D3(BJ)": [5.4, 5.4, 4.3], "ωB97M-V": [5.4, 5.2, 2.8], "spread": [0.0, 0.2, 2.4]}, "notes_on_the_results": {"doubts": ["No bound state of the whole molecule was found, as the poses that DFT relaxed reacted."]}}}, "inhibitor_layers": {"Ru(0001)": {"form": "a layer of C₅H₇N₂ from IMe, held by C–Ru bonds (IMe → C₅H₇N₂* + ½ H₂)", "molecules_in_the_cell": 6, "molecules_per_nm2": 3.8, "height_Å": 5.3, "bonds_to_the_face": {"C–Ru": {"for_each_molecule": 2.2, "mean_Å": 2.13}}, "share_of_the_face_hidden_from_above": 0.98, "widest_opening_from_above_Å": 0.9, "widest_opening_with_one_missing_Å": 2.9, "energy_of_adding_the_first_eV": {"r²SCAN+rVV10": -2.67, "rev-vdW-DF2": -2.42, "optB88-vdW": -2.41, "spread": "0.26 eV (10%)"}, "loss_by_H₂": {"equation": "C₅H₇N₂* + H₂ → IMe + H*", "doubts": ["Some of these results are doubtful; see the notes after them."], "top_eV": {"r²SCAN+rVV10": 0.33, "rev-vdW-DF2": 0.43, "optB88-vdW": 0.45, "spread": "0.12 eV (36%)"}, "note": "In r²SCAN+rVV10 its top is crossed far faster than this, and the rate is set by the escape of what leaves.", "reaction_energy_with_the_by_product_adsorbed_eV": {"r²SCAN+rVV10": -0.37, "rev-vdW-DF2": -0.2, "optB88-vdW": -0.12, "spread": "0.25 eV (68%)"}, "reaction_energy_with_the_by_product_in_the_gas_eV": {"r²SCAN+rVV10": 1.47, "rev-vdW-DF2": 1.31, "optB88-vdW": 1.46, "spread": "0.16 eV (11%)"}, "the_same_with_the_product_settled_to_a_lower_form_which_the_rates_do_not_use_eV": {"r²SCAN+rVV10": 1.34, "rev-vdW-DF2": 1.17, "optB88-vdW": 1.31, "spread": "0.17 eV (13%)"}, "vibrations": "calculated", "notes_on_the_results": {"doubts": ["Its saddle is very loose, or another motion's.", "The layer is crowded, in that its weakest molecule gains 1.6 eV less than a lone one in r²SCAN+rVV10. Any one molecule's loss can relieve that, so a fast loss may only thin the layer."]}}}, "SiO₂": {"form": "a layer of C₅H₉N₂ from IMe, in place of some of the face's H (IMe + H* → C₅H₉N₂*)", "doubts": ["Some of these results are doubtful; see the notes after them."], "molecules_in_the_cell": 1, "molecules_per_nm2": 0.7, "height_Å": 2.6, "share_of_the_face_hidden_from_above": 0.25, "widest_opening_from_above_Å": 9.8, "face's_protons_left_in_the_cell": {"O–H": 5}, "energy_of_adding_the_first_eV": {"r²SCAN+rVV10": -2.24, "rev-vdW-DF2": -2.24, "optB88-vdW": -2.5, "HSE06-D3(BJ)": -2.26, "ωB97M-V": -2.17, "spread": "0.33 eV (15%)"}, "notes_on_the_results": {"doubts": ["The layer that we call full hides 25% of the face, not counting the face's own groups, and has an opening 9.8 Å wide. One more molecule can be added, and only our criterion on its energy stops the layer there."]}}}, "precursor_on_a_full_layer": {"Ru(0001)": {"cell": "1.57 nm², with 184 atoms in the slab and its layer, 2×2 k-points and a cutoff of 510 eV", "not_searched": ["No attack on the inhibitor was searched, since none of the usual sorts suits it and this precursor.", "The clean face's reaction Ru(EtCp)₂ → Ru(EtCp)* + EtCp* wasn't searched here."], "whole_molecule": {"shortest_distances_Å": {"its Ru to an inhibitor's H": 3.04}, "height_of_its_Ru_above_the_undisturbed_layer's_highest_heavy_atom_Å": 2.9, "bader_charge_of_the_bound_molecule_e": 0.0, "binding_energy_eV": {"r²SCAN+rVV10": -0.75, "rev-vdW-DF2": -0.59, "optB88-vdW": -0.83, "spread": "0.24 eV (32%)"}, "vibrations": "estimated", "desorption": {"log10_prefactor_per_second_at_250_C": 18.2, "log10_rate_constant_per_second": {"r²SCAN+rVV10": [10.7, 12.2, "at once"], "rev-vdW-DF2": [12.5, "at once", "at once"], "optB88-vdW": [9.7, 11.3, 12.4], "spread": [2.8, null, null]}}}, "fastest_reaction_by_r²SCAN+rVV10_at_250_C": {"equation": "Ru(EtCp)₂ → C₁₄H₁₇Ru* + H*, by C–H scission", "doubts": ["Its way in between the inhibitors wasn't followed all the way from the gas, and may have a higher point.", "Some of these results are doubtful; see the notes after them."], "sort": "scission of one of its C–H bonds", "lengths_at_its_top_Å": {"C–H, parting": 1.69}, "barrier_eV": {"r²SCAN+rVV10": 2.96, "rev-vdW-DF2": 3.06, "optB88-vdW": 3.18, "spread": "0.22 eV (7%)"}, "top_eV": {"r²SCAN+rVV10": 2.22, "rev-vdW-DF2": 2.46, "optB88-vdW": 2.35, "spread": "0.24 eV (11%)"}, "reaction_energy_eV": {"r²SCAN+rVV10": 1.84, "rev-vdW-DF2": 2.16, "optB88-vdW": 2.04, "spread": "0.32 eV (17%)"}, "vibrations": "estimated", "log10_prefactor_per_second_at_250_C": 12.2, "notes_on_the_results": {"doubts": ["By r²SCAN+rVV10 at 250 °C its H could return within a second, so its rate holds only if that H is carried off."]}}, "log10_rate_of_the_fastest_reaction_per_site_per_second": {"r²SCAN+rVV10": [-27.2, -22.4, -19.2], "rev-vdW-DF2": [-30.2, -24.8, -21.2], "optB88-vdW": [-28.8, -23.7, -20.3], "spread": [3.0, 2.4, 2.0]}}}, "precursor_on_a_layer_with_one_molecule_missing": {"Ru(0001)": {"cell": "1.57 nm², with 170 atoms in the slab and its layer, 2×2 k-points and a cutoff of 510 eV", "not_searched": ["No attack on the inhibitor was searched, since none of the usual sorts suits it and this precursor.", "The clean face's reaction Ru(EtCp)₂ → Ru(EtCp)* + EtCp* wasn't searched here."], "whole_molecule": {"shortest_distances_Å": {"its H to an inhibitor's H": 2.17}, "height_of_its_Ru_above_the_undisturbed_layer's_highest_heavy_atom_Å": 2.1, "bader_charge_of_the_bound_molecule_e": -0.04, "binding_energy_eV": {"r²SCAN+rVV10": -1.02, "rev-vdW-DF2": -0.85, "optB88-vdW": -1.19, "spread": "0.34 eV (33%)"}, "vibrations": "estimated", "desorption": {"log10_prefactor_per_second_at_250_C": 18.2, "log10_rate_constant_per_second": {"r²SCAN+rVV10": [7.4, 9.5, 10.9], "rev-vdW-DF2": [9.4, 11.1, 12.3], "optB88-vdW": [5.4, 7.8, 9.5], "spread": [4.0, 3.3, 2.8]}}}, "fastest_reaction_by_r²SCAN+rVV10_at_250_C": {"equation": "Ru(EtCp)₂ → C₁₄H₁₇Ru* + H*, by C–H scission", "doubts": ["Some of these results are doubtful; see the notes after them."], "sort": "scission of one of its C–H bonds", "lengths_at_its_top_Å": {"C–H, parting": 1.49}, "barrier_eV": {"r²SCAN+rVV10": 1.06, "rev-vdW-DF2": 1.26, "optB88-vdW": 1.38, "spread": "0.32 eV (30%)"}, "top_eV": {"r²SCAN+rVV10": 0.04, "rev-vdW-DF2": 0.41, "optB88-vdW": 0.19, "spread": "0.37 eV"}, "reaction_energy_eV": {"r²SCAN+rVV10": -0.63, "rev-vdW-DF2": -0.17, "optB88-vdW": -0.4, "spread": "0.46 eV (73%)"}, "vibrations": "estimated", "log10_prefactor_per_second_at_250_C": 12.4, "notes_on_the_results": {"doubts": ["By r²SCAN+rVV10 at 250 °C its H could return within a second, so its rate holds only if that H is carried off."]}}, "log10_rate_of_the_fastest_reaction_per_site_per_second": {"r²SCAN+rVV10": [-1.1, -1.3, -1.4], "rev-vdW-DF2": [-5.4, -4.8, -4.3], "optB88-vdW": [-2.8, -2.7, -2.5], "spread": [4.3, 3.5, 2.9]}}, "SiO₂": "The cell holds one molecule, so this is the clean surface."}, "comparison": {"about": "These are calculated steps on ideal slabs, and no forecast of whether or where a film grows, even where the methods agree. A rule that we built on such steps called 22 of 50 published cases of selective deposition rightly (44%), where always saying “no selectivity” gets 25. What follows comes from the same states as the rates above. The precursor's uptake is how often an empty site gains it for at least a second. Where the bound molecule stays that long, every collision is assumed to count, less any that a calculated saddle before that state turns back. Otherwise it's the collisions times the chance of its likeliest reaction that leaves its central atom there. It has a range where a product can fall back or carry that atom off, or where the whole molecule, if it ignored its neighbours, would fill most sites but leaves within a second, as the further step that uses that state up takes a second or no time. Where r²SCAN+rVV10 has a by-product leave within that second, its calculated exit is the further step, and gives no range. By our own criterion the inhibitor stays where a lone molecule takes the layer's form within 100 s at 100 Pa, and then can't return to the gas within a second. A form that loses an H to a metal, or an acidic one to a bare metallic nitride's N or a metal's adsorbed O (whose hop to the metal is assumed), stays instead unless it's over 0.2 eV uphill in free energy, with that H adsorbed or gone as H₂ at 0.1 Pa, and always where we lack the H's energy. The layer is then taken to be complete, unless heat removes one of its molecules, or takes one over the top of a scission on a metal (other than a β hydrogen's), within a second, which may only thin it, and the precursor then has no rate. Nor has it where a form that wouldn't last crosses such a top, or loses one of two fragments other than H, sooner than it returns to the gas. Otherwise, where no form stays the surface is taken to be clean, though a few molecules may still break there, and where only another form does, whose layer wasn't calculated, the precursor has no rate. A layer is full by our own cut-off on what a further molecule gains, and a missing molecule's site is as it was before the inhibitor came. Further bonds, cross-links and reactions of a molecule's leftover ligands are left out, and only a few sorts of loss were searched. A form that has given off a by-product is assumed not to return, though on a hydroxylated oxide it might, by taking a neighbouring OH's proton.", "the_inhibitor's_fate": {"Ru(0001)": {"note": "These leave out its decomposition, which has no calculated rate.", "r²SCAN+rVV10": ["stays unless it decomposes", "stays unless it decomposes", "stays unless it decomposes"], "rev-vdW-DF2": ["stays unless it decomposes", "stays unless it decomposes", "stays unless it decomposes"], "optB88-vdW": ["stays unless it decomposes", "stays unless it decomposes", "stays unless it decomposes"]}, "SiO₂": {"note": "These leave out its decomposition, which has no calculated rate.", "r²SCAN+rVV10": ["stays", "stays", "doesn't stay"], "rev-vdW-DF2": ["stays", "stays", "doesn't stay"], "optB88-vdW": ["stays", "stays", "stays"], "HSE06-D3(BJ)": ["stays", "stays", "doesn't stay"], "ωB97M-V": ["stays", "stays", "doesn't stay"]}}, "at_250_C": {"the inhibitor": "By r²SCAN+rVV10, on Ru(0001) the inhibitor stays unless it decomposes, and on SiO₂ it stays. On Ru(0001) no rate is given for the layer's loss by heat. On SiO₂ one more molecule would still lower the free energy, by about 0.2 eV, so a real layer may be denser, and may block better. On SiO₂ the layer that we call full hides only 25% of the face, not counting any groups of the face's own. On SiO₂ no rate is given for the layer's loss by heat or H₂. The film's own surface is like Ru(0001), so in this model further doses of the inhibitor would fare on the film as they do there."}}, "run_times": {"about": "Measured hours of all the calculations that this pair draws on, most of which other records share. A card is a GPU.", "programs": ["dft", "dft", "PET-MAD-S 1.6.0", "dft-python", "simple-dftd3 1.7"], "r²SCAN+rVV10": {"core_hours": 1575.72, "card_hours": 0.26}, "rev-vdW-DF2": {"core_hours": 221.67}, "optB88-vdW": {"core_hours": 249.01}, "HSE06-D3(BJ)": {"core_hours": 17.98, "card_hours": 0.02}, "ωB97M-V": {"core_hours": 25.23, "card_hours": 0.04}, "searches, and other runs": {"core_hours": 371.82, "card_hours": 0.14}}}